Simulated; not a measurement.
{"formula": "Tb3Mn2C6", "space_group": "P6_3/m", "property": "phonon spectrum", "method": {"name": "harmonic phonons by finite displacements in r²SCAN", "program": "Our DFT code for the forces and phonopy 4.13 for the interpolation, with our own scripts for the force constants and sums", "known_error": "In our tests on crystals that r²SCAN makes magnetic metals, the highest optical frequency at Γ, without any longitudinal shift, was typically 4% from the measured one and at worst 19% (12 crystals), but it gave a stable ferromagnet (hcp Co) a large imaginary mode in two programs."}, "notes": ["The force constants are from frozen waves at 6 distinct wavevectors, on a superlattice that is at least 16 Å across.", "The k-mesh stands for a supercell 40 Å across, and not the 48 or more that we aim at in a metal, to keep within our limits on one calculation's memory and time.", "The electrons are smeared by 0.15 eV, which weakens any anomaly that comes from the Fermi surface.", "The sums over the modes are given whether or not the crystal survives to each temperature, and leave out anharmonicity, thermal expansion, the electrons' part and the spins' part.", "The sums also lack the part of the 4f electrons that are held in the core.", "The k-points can move a metal's low modes far: in our tests a denser mesh raised one by half in one metal, and made a large imaginary one real in another.", "An instability that the Fermi surface causes between the calculated wavevectors could be missed, as could a weak one to a uniform strain.", "The Debye temperature is that of a Debye spectrum with the same mean frequency, and can lie far from the usual one, which rests on the sound waves.", "The dispersion's lines are in the reciprocal axes of the conventional cell, and run from Γ up to the wave that doubles the primitive cell. A point with * is interpolated, which is least sure for the lowest branches, and can make a real mode imaginary.", "Our tests of these vibrations against measurement had no crystal with a partly filled 4f shell in the core.", "The remaining notes are on the crystal's structure and ground state.", "Tb is calculated as trivalent, with its 4f electrons held in the core, so their moment and levels are left out. Its PAW file is pslibrary's, regenerated with an added f projector that was set by agreement with VASP.", "r²SCAN can give a metal moments that are too large, or that the real one lacks, and can choose the wrong order."], "caution": "Some of these results are doubtful; see the notes after them.", "values": {"has_imaginary_modes": false, "highest_frequency_cm-1": 1360, "optical_frequencies_at_gamma_cm-1": [89, 89, 97, 99, 99, 107, 107, 112, 116, 118, 118, 130, 131, 131, 132, 136, 166, 170, 183, 183, 199, 199, 214, 214, 262, 267, 267, 290, 290, 340, 381, 398, 398, 403, 403, 407, 418, 425, 425, 439, 440, 483, 483, 485, 485, 526, 526, 537, 537, 539, 563, 568, 586, 624, 624, 633, 633, 1318, 1318, 1333, 1333, 1341, 1360], "frequencies_at_zone_boundary_cm-1": {"M": [55, 60, 61, 79, 84, 91, 94, 96, 109, 110, 110, 114, 114, 116, 119, 124, 133, 136, 136, 163, 166, 178, 196, 201, 210, 211, 221, 241, 266, 267, 287, 290, 338, 345, 358, 394, 395, 395, 401, 410, 410, 429, 444, 445, 472, 476, 492, 498, 524, 533, 540, 550, 566, 569, 571, 575, 622, 624, 624, 630, 1319, 1323, 1329, 1332, 1340, 1346], "A": [78, 78, 78, 78, 106, 106, 109, 109, 109, 109, 124, 124, 130, 130, 135, 135, 135, 135, 183, 183, 183, 183, 203, 203, 234, 234, 240, 240, 240, 240, 324, 324, 324, 324, 373, 373, 388, 388, 433, 433, 433, 433, 433, 433, 487, 487, 487, 487, 531, 531, 531, 531, 550, 550, 582, 582, 630, 630, 630, 630, 1327, 1327, 1327, 1327, 1351, 1351], "L": [90, 90, 96, 96, 100, 100, 102, 102, 108, 108, 115, 115, 128, 128, 133, 133, 141, 141, 181, 181, 191, 191, 205, 205, 224, 224, 237, 237, 245, 245, 306, 306, 323, 323, 374, 374, 388, 388, 409, 409, 421, 421, 446, 446, 474, 474, 491, 491, 526, 526, 540, 540, 573, 573, 578, 578, 622, 622, 630, 630, 1326, 1326, 1333, 1333, 1338, 1338]}, "dispersion_cm-1": {"(ζ, 0, 0)": {"ζ = 0": [0, 0, 0, 89, 89, 97, 99, 99, 107, 107, 112, 116, 118, 118, 130, 131, 131, 132, 136, 166, 170, 183, 183, 199, 199, 214, 214, 262, 267, 267, 290, 290, 340, 381, 398, 398, 403, 403, 407, 418, 425, 425, 439, 440, 483, 483, 485, 485, 526, 526, 537, 537, 539, 563, 568, 586, 624, 624, 633, 633, 1318, 1318, 1333, 1333, 1341, 1360], "ζ = 1/4*": [29, 35, 61, 80, 86, 92, 98, 103, 103, 109, 111, 114, 116, 119, 125, 128, 131, 133, 135, 165, 168, 181, 194, 197, 200, 211, 216, 257, 265, 267, 289, 290, 339, 359, 386, 395, 397, 400, 404, 412, 414, 432, 438, 443, 478, 480, 489, 492, 525, 529, 539, 545, 552, 567, 567, 583, 623, 624, 629, 631, 1318, 1320, 1332, 1333, 1338, 1355], "ζ = 1/2": [55, 60, 61, 79, 84, 91, 94, 96, 109, 110, 110, 114, 114, 116, 119, 124, 133, 136, 136, 163, 166, 178, 196, 201, 210, 211, 221, 241, 266, 267, 287, 290, 338, 345, 358, 394, 395, 395, 401, 410, 410, 429, 444, 445, 472, 476, 492, 498, 524, 533, 540, 550, 566, 569, 571, 575, 622, 624, 624, 630, 1319, 1323, 1329, 1332, 1340, 1346]}, "(ζ, ζ, 0)": {"ζ = 0": [0, 0, 0, 89, 89, 97, 99, 99, 107, 107, 112, 116, 118, 118, 130, 131, 131, 132, 136, 166, 170, 183, 183, 199, 199, 214, 214, 262, 267, 267, 290, 290, 340, 381, 398, 398, 403, 403, 407, 418, 425, 425, 439, 440, 483, 483, 485, 485, 526, 526, 537, 537, 539, 563, 568, 586, 624, 624, 633, 633, 1318, 1318, 1333, 1333, 1341, 1360], "ζ = 1/3*": [62, 66, 66, 70, 70, 79, 105, 108, 108, 109, 109, 113, 113, 116, 121, 127, 127, 136, 140, 165, 165, 186, 186, 198, 198, 224, 228, 253, 253, 268, 288, 288, 338, 344, 344, 387, 393, 398, 398, 420, 420, 430, 430, 438, 476, 476, 492, 500, 531, 531, 532, 558, 570, 570, 571, 571, 620, 625, 626, 626, 1322, 1324, 1324, 1338, 1338, 1342], "ζ = 1/2": [55, 60, 61, 79, 84, 91, 94, 96, 109, 110, 110, 114, 114, 116, 119, 124, 133, 136, 136, 163, 166, 178, 196, 201, 210, 211, 221, 241, 266, 267, 287, 290, 338, 345, 358, 394, 395, 395, 401, 410, 410, 429, 444, 445, 472, 476, 492, 498, 524, 533, 540, 550, 566, 569, 571, 575, 622, 624, 624, 630, 1319, 1323, 1329, 1332, 1340, 1346]}, "(0, 0, ζ)": {"ζ = 0": [0, 0, 0, 89, 89, 97, 99, 99, 107, 107, 112, 116, 118, 118, 130, 131, 131, 132, 136, 166, 170, 183, 183, 199, 199, 214, 214, 262, 267, 267, 290, 290, 340, 381, 398, 398, 403, 403, 407, 418, 425, 425, 439, 440, 483, 483, 485, 485, 526, 526, 537, 537, 539, 563, 568, 586, 624, 624, 633, 633, 1318, 1318, 1333, 1333, 1341, 1360], "ζ = 1/4": [43, 43, 87, 94, 94, 98, 106, 106, 109, 109, 113, 121, 126, 126, 130, 130, 131, 132, 175, 182, 182, 185, 190, 190, 192, 224, 224, 259, 259, 278, 294, 294, 302, 369, 369, 382, 400, 411, 415, 415, 434, 436, 436, 439, 485, 485, 486, 486, 529, 529, 534, 534, 544, 558, 575, 584, 626, 626, 632, 632, 1321, 1321, 1331, 1331, 1344, 1357], "ζ = 1/2": [78, 78, 78, 78, 106, 106, 109, 109, 109, 109, 124, 124, 130, 130, 135, 135, 135, 135, 183, 183, 183, 183, 203, 203, 234, 234, 240, 240, 240, 240, 324, 324, 324, 324, 373, 373, 388, 388, 433, 433, 433, 433, 433, 433, 487, 487, 487, 487, 531, 531, 531, 531, 550, 550, 582, 582, 630, 630, 630, 630, 1327, 1327, 1327, 1327, 1351, 1351]}}, "density_of_states": {"bin_width_cm-1": 100, "percent_of_modes": [9, 27, 12, 9, 16, 12, 6, 0, 0, 0, 0, 0, 0, 9]}, "mean_frequency_cm-1": 404, "mean_frequency_by_element_cm-1": {"Tb": 118, "Mn": 259, "C": 595}, "debye_temperature_of_the_mean_frequency_K": 774, "widest_gap_cm-1": 685, "branch_groups": [{"branches": 44, "range_cm-1": [0, 449], "kinetic_energy_percent": {"Tb": 41, "C": 35, "Mn": 24}}, {"branches": 4, "range_cm-1": [472, 500], "kinetic_energy_percent": {"C": 90}}, {"branches": 8, "range_cm-1": [524, 586], "kinetic_energy_percent": {"C": 98}}, {"branches": 4, "range_cm-1": [620, 633], "kinetic_energy_percent": {"C": 78, "Mn": 22}}, {"branches": 6, "range_cm-1": [1318, 1360], "kinetic_energy_percent": {"C": 100}}], "zero_point_energy_meV_per_atom": 75.1, "vibrational_free_energy_meV_per_atom": {"50 K": 75, "100 K": 73, "200 K": 62, "298 K": 44, "600 K": -45, "1000 K": -218}, "vibrational_entropy_J_per_K_mol_atoms": {"50 K": 1.7, "100 K": 5.9, "200 K": 14.1, "298 K": 20.8, "600 K": 35.2, "1000 K": 47.1}, "isochoric_heat_capacity_J_per_K_mol_atoms": {"50 K": 3.8, "100 K": 8.7, "200 K": 15.0, "298 K": 18.4, "600 K": 22.4, "1000 K": 23.9}, "isochoric_specific_heat_at_298_K_J_per_g_K": 0.308, "mean_on_site_force_constant_N_per_m": {"Tb": 156, "Mn": 279, "C": 336}, "rms_displacement_along_one_axis_at_298_K_Å": {"Tb": 0.069, "Mn": 0.066, "C": 0.077}, "rms_displacement_along_one_axis_at_0_K_Å": {"Tb": 0.032, "Mn": 0.038, "C": 0.057}, "rms_displacement_by_axis_at_298_K_Å": {"Tb": {"c": 0.069, "perpendicular to c": 0.069}, "Mn": {"c": 0.068, "perpendicular to c": 0.064}, "C": {"c": 0.081, "perpendicular to c": 0.075}}}, "structure": {"cell": {"a": 8.113, "c": 5}, "sites": [["Tb", "6h", 0.3802, 0.0643, 0.25], ["Mn", "2b", 0, 0, 0], ["Mn", "2c", "1/3", "2/3", 0.25], ["C", "6h", 0.035, 0.8063, 0.25], ["C", "6h", 0.1367, 0.7147, 0.25]], "relaxed_in": "r²SCAN", "starting_structure": "a calculated one from the Materials Project"}, "ground_state": {"method": "r²SCAN", "program": "our DFT code", "energy_above_hull_meV_per_atom": 13, "magnetic_order_without_4f_moments": "ferromagnetic"}, "notes_on_the_results": {"notes": ["Those differ slightly, which adds to the error of any difference between the runs, and can by itself fail a check.", "The zone's boundary is listed only where a wave doubles the cell. The softest mode there has 75% of its kinetic energy on Tb, 14% on Mn and 11% on C, and moves the atoms mostly along c. Tb moves furthest.", "The forces are those of its calculated ferromagnetic order at 0 K."]}, "run_times": {"this_property": ["Our DFT code, r²SCAN single point, 63 runs (spin-polarised): from 40 s (22 atoms, 288 k-points) to 17 min (44 atoms, 144 k-points) on 16 vCPUs (Intel Xeon), summing to 9.1 h.", "Our DFT code, r²SCAN single point, 6 runs (88 atoms, 72 k-points, spin-polarised): 10 to 14 min each on 32 vCPUs (Intel Xeon), summing to 73 min.", "Our DFT code, r²SCAN single point, 17 runs (88 atoms, 72 k-points, spin-polarised): 67 min to 2.6 h each on 16 vCPUs, summing to 34 h.", "phonopy, phonon spectrum and thermal properties from given force constants (22 atoms): 3 s on 4 vCPUs (Intel Xeon).", "phonopy, phonon density of states from given force constants (22 atoms): 2 s on 4 vCPUs (Intel Xeon).", "phonopy, phonon dispersion from given force constants (22 atoms): 1 s on 4 vCPUs (Intel Xeon).", "Together these used 731 vCPU-hours."]}}